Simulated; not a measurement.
{"formula": "ThSbTe", "space_group": "P4/nmm", "property": "Mössbauer parameters", "of": {"nucleus": "121Sb"}, "method": {"name": "r²SCAN+rVV10", "program": "dft", "known_error": "In our tests its isomer shifts missed 16 measured ones by 0.5 mm/s on average, and its quadrupole couplings missed 83 measured ones of various elements, three of them Sb's, by 10% in the median."}, "notes": ["The parameters are for atoms at rest. Velocities are for the γ ray of 37.13 keV. The coupling is eQVzz, for the ground level's tabulated quadrupole moment Q of −543 mb (Stone, IAEA, INDC(NDS)-0833, 2021).", "The isomer shift is against InSb, from the density at the nucleus by a straight line that is fitted to the measured shifts of 16 sites. In our tests that line put InSb itself at +0.47 mm/s, and not at zero. How well it ranks similar crystals hasn't been tested.", "Spin–orbit coupling is left out, which can move the gradients at and beside Th, Sb and Te. In our tests it moved some heavy elements' by next to nothing, and Bi's in Bi₂Se₃ by over half."], "structure": {"origin_choice": 2, "cell": {"a": 4.429, "c": 9.121}, "sites": [["Th", "2c", 0.25, 0.25, 0.2644], ["Sb", "2a", 0.75, 0.25, 0], ["Te", "2c", 0.25, 0.25, 0.63]], "relaxed_in": "r²SCAN+rVV10", "starting_structure": "a calculated one from the Materials Project"}, "values": {"sites": {"Sb": {"isomer_shift_mm_per_s": -0.56, "quadrupole_coupling_mm_per_s": 11.65, "Vzz_1e21_V_per_m2": -26.6, "asymmetry": 0, "Vzz_axis": "along c"}}}, "ground_state": {"method": "r²SCAN+rVV10", "program": "dft", "energy_above_hull_meV_per_atom": 0, "magnetic_order": "none"}, "notes_on_the_results": {"notes": ["By Löwdin's projections, Sb's valence shell holds 1.61 s and 3.40 p electrons, of which the p orbital along the axis of Vzz holds 1.30 electrons, and the two across it 1.05 each on average. These counts move charge from anions to cations, so they compare only between sites with like neighbours, and to about 0.03 electron. In our tests such counts followed large changes of a gradient, but not always those of about 10%. In a few test crystals an s electron was worth about −19 mm/s of shift, and a p electron +1."]}, "run_times": {"this_property": ["r²SCAN+rVV10 single point with electric field gradients (6 atoms, 2,250 k-points): 15 s on 16 vCPUs (AMD EPYC).", "r²SCAN+rVV10 single point with electric field gradients (6 atoms, 980 k-points): 22 s on 4 vCPUs (AMD EPYC).", "r²SCAN+rVV10 single point (6 atoms, 486 k-points): 17 s on 4 vCPUs (AMD EPYC).", "Together these used 6.6 vCPU-minutes."]}}